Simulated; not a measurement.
{"material": "P6₃/mcm Ti₅Si₃(0001) on Fd-3m LiGa(111)", "family": "joints between two conductors", "design": {"substrate": "LiGa", "film": "Ti5Si3", "fit": 1}, "method": "One abrupt interface between two stoichiometric slabs in vacuum, at 0 K, with the film strained to the substrate. Indices are on the axes of each space group's standard setting. Each crystal was relaxed beforehand in r²SCAN+rVV10 in VASP. The learned potential PET-MAD ranked its faces and endings, and with D3 chose the arrangement, and but for magnetic metals and some other magnets set the film's thinning and inner displacements and each slab's far face, which DFT holds as they are. r²SCAN+rVV10 in our DFT code (PAW, 480 eV, dipole correction) relaxed up to 6 Å on each side of the interface, and the same atoms of each slab alone, for up to three pairs of endings. The values are those of the pair with the highest work of separation less the cost of its two cuts, which is the potential's less what the bare slabs gain in DFT.", "check_against_measurements": {"summary": "The works were compared with published values for 30 pairs. The 6 pairs of solid elements, whose values rest on estimated surface energies, were 0.27 J/m² off (root mean square), but the 24 of a metal on a carbide, nitride or boride, mostly measured as liquid drops and then raised by 28% (the median by which the solid metals' calculated surface energies exceed their liquids' measured surface tensions), were 1.3 J/m² too high on average, and their differences hardly beat predicting none (1.15 against 1.26 J/m²). The work functions of 41 faces, nearly all of elements, were 0.31 eV off, and 0.11 eV too low on average. Works between other compounds, and the distance, are unchecked. About a fifth of the library was added after this comparison: most of its magnets, ordered alloys and semimetals, every crystal of over 24 atoms, and those with Pr, Nd or a noble gas.", "properties": {"work of separation": {"bar": "missed, with an error in a change of 1.18 J/m², against a bar of 0.45 and 1.44 for predicting no change", "least_change_taken_as_resolved": "1.45 J/m²"}, "contact potential": {"bar": "missed, with an error in a change of 0.41 eV, against a bar of 0.30 and 0.82 for predicting no change", "least_change_taken_as_resolved": "0.45 eV"}}}, "warnings": ["Nothing tests how far the two crystals would react in time, or whether this interface could be grown. Other faces, endings or oxygen contents can give very different values."], "substrate": {"formula": "LiGa", "space_group": "Fd-3m", "lattice_lengths_A": [6.139, 6.139, 6.139], "face": "(111)", "cells_in_the_ending": 1, "outer_planes_before_relaxing": "Li, Ga at 0.9 Å, Ga at 1.8 Å, Li at 2.7 Å", "on_the_relaxed_bare_face": "each element's outermost atom lies at a depth of 0.0 Å for Li and 1.1 Å for Ga", "bare_work_function_eV": 3.15}, "film": {"formula": "Ti5Si3", "space_group": "P6_3/mcm", "lattice_lengths_A": [7.44, 7.44, 5.104], "face": "(0001)", "cells_in_the_ending": 1, "outer_planes_before_relaxing": "Ti₂, Ti₃Si₃ at 1.3 Å, Ti₂ at 2.6 Å", "on_the_relaxed_bare_face": "each element's outermost atom lies at a depth of 0.0 Å for Ti and 1.1 Å for Si", "note": "The lattice lengths are the unstrained crystal's, and the bare levels the strained film's.", "bare_work_function_eV": 2.95}, "fit": "1 cell of Ti₅Si₃(0001) on 3 of LiGa(111), with [2-1-10] along [1-21], in 49.0 Å² and 88 atoms; the film is strained by +1.1% and +1.1% in the plane and −0.3% along its normal", "values": {"work_of_separation_J_per_m2": 2.69, "shortest_distance_across_A": 2.48, "contact_potential_eV": -0.19}, "standard_errors": {}, "definitions": {"work_of_separation_J_per_m2": "The energy to part the interface into two relaxed slabs, with the film still strained.", "shortest_distance_across_A": "The shortest distance between an atom of the substrate and one of the film.", "contact_potential_eV": "The film's work function less the substrate's, on the bare faces that join."}, "search": ["the learned potential PET-MAD, with D3's dispersion, relaxed 48 placings of 3 pairs of endings, and has a work of separation of 2.90 J/m² for this one", "LiGa ends, before relaxing and in one cell of its face, in Li, Ga at 0.9 Å, Ga at 1.8 Å, Li at 2.7 Å", "Ti₅Si₃ ends, before relaxing and in one cell of its face, in Ti₂, Ti₃Si₃ at 1.3 Å, Ti₂ at 2.6 Å"], "other_endings": ["in the same DFT with Ti₅Si₃ ending in Ti, Ti₃Si₃ at 1.3 Å, Ti₂ at 2.6 Å (the cut goes through a plane of Ti₂, and leaves it partly filled, with Ti), which ranks 0.31 J/m² behind: contact potential +0.15 eV and work of separation 2.41 J/m², with a bare work function of 3.30 eV for Ti₅Si₃ and Si–Li nearest across (its joined cell's furthest atom, of Li, moved 2.61 Å; less sure, for a rearranged joined cell)", "in the same DFT with Ti₅Si₃ ending in Ti₃Si₃, Ti₂ at 1.3 Å, Ti₃Si₃ at 2.6 Å, which ranks 0.81 J/m² behind: contact potential +1.27 eV and work of separation 1.86 J/m², with a bare work function of 4.41 eV for Ti₅Si₃ and Si–Ga nearest across (its joined cell's furthest atom, of Li, moved 0.52 Å)"], "bonding": "shortest distance across 2.48 Å (Si–Li, the film's atom first); contacts within 1.17 times their covalent radii and 0.7 Å of both atoms' shortest: Si–Li 6.1 per nm² at 2.48 Å, Ti–Ga 22.5 per nm² at 2.63–3.04 Å, Ti–Li 24.5 per nm² at 2.87–3.05 Å", "structure": {"cell_A": [[0.0, 7.519, 0.0], [-6.512, -3.759, 0.0], [0.0, 0.0, 40.32]], "symbols": "Li Ga Ga Li Li Ga Ga Li Li Ga Ga Li Li Ga Ga Li Li Ga Ga Li Li Ga Ga Li Li Ga Ga Li Li Ga Ga Li Li Ga Ga Li Li Ga Ga Li Li Ga Ga Li Li Ga Ga Li Ti Ti Ti Si Si Si Ti Ti Ti Ti Ti Si Si Si Ti Ti Ti Ti Ti Si Si Si Ti Ti Ti Ti Ti Si Si Si Ti Ti Ti Ti Ti Si Si Si Ti Ti", "substrate_atoms": 48, "positions_from_the_learned_potential_A": [[-4.34, 0.0, 7.33], [-2.17, 1.25, 8.38], [-4.34, 2.5, 9.09], [-4.34, -0.0, 10.07], [-2.18, 1.25, 11.02], [-4.34, 2.5, 11.9], [-4.34, -0.0, 12.79], [-2.17, 1.25, 13.67], [-4.34, 2.51, 14.56], [-4.34, -0.0, 15.45], [-2.17, 1.25, 16.32], [-4.38, 2.49, 17.27], [-4.33, -0.0, 18.15], [-2.17, 1.25, 18.91], [-4.17, 2.61, 20.0], [-1.54, 4.13, 20.74], [-0.0, 0.0, 7.33], [-4.34, 5.01, 8.38], [-6.51, -1.26, 9.09], [-0.0, 7.52, 10.07], [-4.35, 5.01, 11.02], [-0.0, 2.5, 11.9], [0.0, 0.0, 12.79], [-4.34, -2.51, 13.67], [-0.0, 2.51, 14.56], [0.0, 0.0, 15.45], [-4.34, -2.5, 16.32], [-6.51, -1.2, 17.28], [-0.01, 0.01, 18.14], [-4.35, -2.5, 18.91], [-0.0, 2.3, 20.0], [-4.95, 0.35, 20.73], [-2.17, 3.76, 7.33], [-0.0, 5.01, 8.38], [-2.17, 6.26, 9.09], [-2.17, 3.76, 10.07], [-0.0, 5.01, 11.02], [-2.17, 6.26, 11.9], [-2.17, 3.76, 12.79], [0.0, 5.01, 13.67], [-2.17, 6.27, 14.56], [-2.17, 3.76, 15.45], [-6.51, 1.26, 16.31], [-2.14, 6.24, 17.27], [-2.19, 3.76, 18.18], [-6.51, 1.26, 18.89], [-2.36, -1.15, 20.0], [-0.01, 6.83, 20.73], [-0.0, 3.18, 32.88], [-1.59, 5.93, 32.88], [-4.92, 2.18, 32.88], [-0.0, 0.41, 32.99], [-3.99, -0.2, 32.98], [-2.53, 3.56, 32.98], [-4.35, -2.5, 31.94], [-2.17, 1.25, 31.94], [-0.0, 6.88, 30.48], [-4.9, 0.32, 30.48], [-1.62, 4.08, 30.48], [-0.01, 2.05, 30.51], [-2.57, -1.02, 30.52], [-3.95, 2.74, 30.51], [-2.18, 1.25, 29.25], [-4.34, -2.5, 29.25], [-0.0, 3.13, 27.97], [-1.64, 5.95, 27.98], [-4.89, 2.2, 27.98], [-0.0, 0.44, 27.97], [-3.96, -0.22, 27.97], [-2.56, 3.54, 27.97], [-4.35, -2.5, 26.71], [-2.17, 1.25, 26.71], [-0.0, 6.89, 25.43], [-4.89, 0.32, 25.43], [-1.62, 4.08, 25.43], [-0.0, 2.06, 25.44], [-2.56, -1.03, 25.44], [-3.96, 2.73, 25.44], [-2.17, 1.25, 24.14], [-4.34, -2.5, 24.13], [-0.0, 3.12, 22.95], [-1.65, 5.97, 22.95], [-4.87, 2.21, 22.94], [-0.0, 0.46, 22.93], [-3.95, -0.22, 22.93], [-2.56, 3.54, 22.94], [-4.34, 5.01, 21.53], [-2.18, 1.26, 21.53]], "relaxed_positions_A": [[-4.34, 0.0, 7.33], [-2.17, 1.25, 8.38], [-4.34, 2.5, 9.09], [-4.34, -0.0, 10.07], [-2.18, 1.25, 11.02], [-4.34, 2.5, 11.9], [-4.34, 0.0, 12.79], [-2.17, 1.25, 13.67], [-4.34, 2.51, 14.56], [-4.34, 0.0, 15.45], [-2.17, 1.25, 16.34], [-4.37, 2.49, 17.28], [-4.33, -0.01, 18.16], [-2.17, 1.25, 18.94], [-4.18, 2.6, 20.02], [-1.53, 4.13, 20.76], [-0.0, 0.0, 7.33], [-4.34, 5.01, 8.38], [-6.51, -1.26, 9.09], [-0.0, 7.52, 10.07], [-4.35, 5.01, 11.02], [-0.0, 2.5, 11.9], [0.0, 0.0, 12.79], [-4.34, -2.51, 13.67], [0.0, 2.51, 14.56], [0.0, 0.0, 15.45], [-4.34, -2.51, 16.34], [-6.51, -1.21, 17.28], [-0.01, 0.02, 18.15], [-4.35, -2.5, 18.94], [-0.01, 2.31, 20.02], [-4.96, 0.36, 20.74], [-2.17, 3.76, 7.33], [-0.0, 5.01, 8.38], [-2.17, 6.26, 9.09], [-2.17, 3.76, 10.07], [-0.0, 5.01, 11.02], [-2.17, 6.26, 11.9], [-2.17, 3.76, 12.79], [0.0, 5.01, 13.67], [-2.17, 6.27, 14.56], [-2.17, 3.76, 15.45], [-6.51, 1.25, 16.31], [-2.14, 6.25, 17.28], [-2.19, 3.75, 18.18], [-6.51, 1.26, 18.89], [-2.35, -1.15, 20.03], [-0.01, 6.81, 20.74], [-0.0, 3.18, 32.88], [-1.59, 5.93, 32.88], [-4.92, 2.18, 32.88], [-0.0, 0.41, 32.98], [-3.99, -0.2, 32.98], [-2.53, 3.56, 32.98], [-4.35, -2.5, 31.94], [-2.17, 1.26, 31.94], [-0.0, 6.88, 30.48], [-4.9, 0.32, 30.48], [-1.62, 4.08, 30.47], [-0.0, 2.05, 30.51], [-2.57, -1.02, 30.52], [-3.95, 2.74, 30.51], [-2.17, 1.25, 29.25], [-4.34, -2.5, 29.25], [-0.0, 3.13, 27.97], [-1.63, 5.95, 27.97], [-4.89, 2.2, 27.97], [-0.0, 0.44, 27.97], [-3.96, -0.22, 27.97], [-2.56, 3.54, 27.97], [-4.34, -2.5, 26.7], [-2.17, 1.26, 26.7], [-0.0, 6.88, 25.44], [-4.89, 0.32, 25.44], [-1.62, 4.08, 25.44], [-0.0, 2.05, 25.44], [-2.57, -1.02, 25.44], [-3.95, 2.74, 25.44], [-2.17, 1.26, 24.14], [-4.35, -2.5, 24.14], [-0.0, 3.11, 22.96], [-1.66, 5.97, 22.96], [-4.86, 2.21, 22.95], [-0.0, 0.45, 22.94], [-3.96, -0.22, 22.93], [-2.56, 3.54, 22.94], [-4.34, 5.01, 21.57], [-2.18, 1.26, 21.57]], "largest_force_eV_per_A": 0.022}, "run_times": ["structure search with the learned potential PET-MAD and D3 (88 atoms): 172 s on 16 vCPUs (AMD EPYC).", "r²SCAN+rVV10 relaxation of a slab in our DFT code, 7 runs (40 to 88 atoms): 47 to 694 s each on 16 vCPUs (AMD EPYC, Intel Xeon).", "r²SCAN+rVV10 single point of a slab in our DFT code, 7 runs (40 to 88 atoms): 37 to 279 s each on 16 vCPUs (AMD EPYC, Intel Xeon)."]}